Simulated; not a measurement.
{"formula": "TlMnBr2Cl", "space_group": "P4/mmm", "property": "magnetic ground state among collinear orders", "method": {"name": "r²SCAN+U+rVV10 (U = 1.7 eV on Mn)", "program": "dft", "known_error": "On oxides and halides with a U in our tests, it told rightly whether a magnet has a net moment or is an antiferromagnet in 158 of 184, missed measured ordered moments by 0.3 μB on average, and gave an order to 10 of 11 that really have none. Its competing phases and elements may have used any of our builds. Put on one zero, their energies agreed within 0.13 meV per atom in nine of ten, but about one magnetic run in fifty ended in another state."}, "notes": ["The moments are spins alone, and a site's is that within a sphere whose radius is about 0.4 of its atom's shortest bond.", "The values with spin–orbit coupling rest on a further run, with no atom moved and the spins started along c. All the others leave it out.", "In our tests on five chlorides and bromides, the gap in r²SCAN with a U was up to 1.5 eV too narrow.", "With spin–orbit coupling a gap in r²SCAN+U+rVV10 is usually too narrow, so it needn't be nearer the real one than the gap without."], "caution": "Some of these results are doubtful; see the notes after them.", "structure": {"cell": {"a": 5.319, "c": 4.907}, "sites": [["Tl", "1a", 0, 0, 0], ["Mn", "1d", 0.5, 0.5, 0.5], ["Br", "2e", 0, 0.5, 0.5], ["Cl", "1c", 0.5, 0.5, 0]], "relaxed_in": "r²SCAN+U+rVV10 (U = 1.7 eV on Mn)", "starting_structure": "a calculated one from the Alexandria database"}, "values": {"magnetic_order": "antiferromagnetic", "kind_of_order_is_decided_in_this_method": true, "net_moment_μB_per_formula_unit": 0.0, "site_moments_μB": {"Mn": [4.39, -4.39]}, "with_spin_orbit": {"sizes_of_spin_moments_μB": {"Mn": 4.39}}, "without_it_on_the_same_k_points": {"sizes_of_spin_moments_μB": {"Mn": 4.39}}, "list_of_orders": [{"order": "the ground state's order (spins opposed in all of the Mn–Mn pairs at 4.92 Å and all at 5.33 Å)", "energy_meV_per_magnetic_atom": -45}, {"order": "spins opposed in none of the Mn–Mn pairs at 4.92 Å and all at 5.33 Å", "energy_meV_per_magnetic_atom": -36}, {"order": "spins opposed in all of the Mn–Mn pairs at 4.92 Å and half at 5.33 Å", "energy_meV_per_magnetic_atom": -33}, {"order": "spins opposed in none of the Mn–Mn pairs at 4.92 Å and half at 5.33 Å", "energy_meV_per_magnetic_atom": -19.8}, {"order": "parallel spins", "energy_meV_per_magnetic_atom": 0}]}, "ground_state": {"method": "r²SCAN+U+rVV10", "program": "dft", "energy_above_hull_meV_per_atom": 41}, "notes_on_the_results": {"notes": ["By their coarse meshes of k-points, the list's energies can be several meV off.", "Spins are opposed in all of the Mn–Mn pairs at 4.91 Å and in all at 5.32 Å. The spins form alternating (111) layers, 3.0 Å apart. The pairs that Br or Cl bridges at over 140° are Mn–Cl–Mn at 4.91 Å (180°), all opposed; and Mn–Br–Mn at 5.32 Å (180°), all opposed.", "This is the lowest state found from six collinear starts. The list's distances and energies, per Mn, are from rougher runs with fewer k-points, on the structure relaxed from parallel spins. With the two compared states relaxed and with the full k-points, this state lies 46 meV per Mn below parallel spins. The list leaves out further states, from −18.0 up."]}}